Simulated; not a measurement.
{"formula": "WMo3Se8", "space_group": "P-6m2", "property": "point defect", "of": {"defect": "Se vacancy", "site": ["Se", "2h", "1/3", "2/3", 0.4368]}, "method": {"name": "HSE06 supercell at one k-point, with the atoms relaxed from where r²SCAN+rVV10 left them after a search in PBEsol, and corrected for its size, with r²SCAN+rVV10's changes of energy in a larger supercell of 228 atoms", "program": "VASP 6.6.1, with our DFT code for the band gap and the permittivities, and pydefect 0.10.1 for the correction", "known_error": "Seven anion vacancies' levels were 0.5 eV from measured ones on average; those tests had no larger supercell and no relaxation in the hybrid."}, "notes": ["An element's sites are numbered in the order in which the structure lists them."], "caution": "Some of these results are doubtful; see the notes after them.", "structure": {"cell": {"a": 3.304, "c": 26.215}, "sites": [["W", "1a", 0, 0, 0], ["Mo", "1b", 0, 0, 0.5], ["Mo", "2h", "1/3", "2/3", 0.2502], ["Se", "2g", 0, 0, 0.187], ["Se", "2g", 0, 0, 0.3135], ["Se", "2h", "1/3", "2/3", 0.0635], ["Se", "2h", "1/3", "2/3", 0.4368]], "relaxed_in": "r²SCAN+rVV10", "starting_structure": "an ordered model of a disordered alloy, made by putting other elements into a structure from the Materials Project or the Crystallography Open Database and relaxing it with the learned potential PET-OMat"}, "values": {"stable_charges": null, "transition_levels": null}, "ground_state": {"method": "r²SCAN+rVV10", "program": "our DFT code", "energy_above_hull_meV_per_atom": 0, "magnetic_order": "none"}, "notes_on_the_results": {"notes": ["Charges from +2 to −2 were calculated, in a supercell of 108 atoms whose images lie 9.9 Å apart. There, at one mean-value k-point, away from Γ, VASP relaxed 27 defect structures with PBEsol, and then, with r²SCAN+rVV10, the best at each charge that the defect held. A relaxation stops, often at its first step in the second functional, once it is predicted to gain under 4 meV more in the first or 8 meV in the second, and that gain is counted. One that runs out of steps may have up to 50 meV left. The size correction (after Kumagai and Oba) uses a static permittivity taken as 6.7 to 15.9 by axis. In our DFT code's perturbation theory with r²SCAN a polar vibration is too near zero in frequency to fix the permittivity, and that vibration is taken as real and very soft. Each of three sites of Se had its own search through the charges. The numbers here are for the site Se4, on which the defect costs least in r²SCAN+rVV10, to within 0.1 eV, in mid-gap. Of the four sites that Se has, only three were calculated.", "VASP then relaxed the perfect cell and three of the defect's structures in HSE06, on the same lattice but without dispersion forces. The perfect cell's atoms moved by up to 0.02 Å, which gained 0.34 eV, and the defect's structures were given the same moves beforehand. The valence-band top is the perfect cell's highest level, moved by r²SCAN's step from its k-point to the true top. The gap of 1.42 eV is HSE06's by our DFT code on r²SCAN's structure, plus the 0.04 eV by which relaxing widened it at the cell's k-point. These values leave out spin–orbit coupling, which narrows the ground state's gap by 0.04 eV.", "With r²SCAN+rVV10, VASP also relaxed the states that are stable or nearly so in a larger supercell, of 228 atoms whose images lie 14.4 Å apart, and corrected them likewise. That changed their energies by −0.10 eV at 0, −0.12 eV at −1 and +0.08 eV at −2. HSE06 wasn't run in that cell, and its energies at those charges are given the same changes. A still larger cell might move a level by up to as much again, either way.", "Its levels in HSE06 aren't settled, since not every run finished soundly.", "Counting from the valence-band top, the study from r²SCAN+rVV10's energies, in HSE06's gap of 1.38 eV on r²SCAN's structure, has (0/−1) at 0.89 eV; (−1/−2) at 1.28 eV. Not all of that study's levels are settled.", "These further numbers aren't settled. By HSE06's own states, at 0 and −1, (0/−1) lies 0.60 eV below the conduction-band bottom.", "The remaining notes are on the crystal's structure and ground state.", "At its size, the gap in r²SCAN+rVV10 is typically 20 to 40% too narrow, by our tests, and can be under half the real one."]}, "run_times": {"this_property": ["Our DFT code, r²SCAN single point, 2 runs (12 atoms): 9 s (49 k-points) and 25 s (242 k-points) on 4 vCPUs (AMD EPYC).", "Our DFT code, r²SCAN single point with band energies, 3 runs (12 atoms): from 15 s (49 k-points, bands at 18 k-points) to 27 s (49 k-points, bands at 47 k-points) on 4 vCPUs (AMD EPYC), summing to 62 s.", "Our DFT code, HSE06 single point with band energies (12 atoms, 64 k-points, bands at 4 k-points): 95 s on 16 vCPUs (AMD EPYC).", "Our DFT code, r²SCAN DFPT Γ-point phonons, permittivity and Born charges with their ground state (12 atoms, 200 k-points, further k-points of its own for the field's response): 93 s on 16 vCPUs (AMD EPYC).", "pydefect, finite-size charge corrections, 29 runs: 2 to 4 s each on 4 vCPUs, summing to 75 s.", "Its runs, timed or not, include those on the perfect crystal, and the semilocal search for the defect's structures."]}}